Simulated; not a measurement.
{"title": "A matched pair for the selective deposition of Mo: Mo(CO)₆, with Hthd as the inhibitor, on TiN(100) and on SiO₂", "precursor": "Mo(CO)₆ [hexacarbonylmolybdenum]", "inhibitor": "Hthd [2,2,6,6-tetramethyl-3,5-heptanedione (enol)]", "co-reactant": "H₂ [hydrogen]", "series": ["Selective deposition: each precursor, after Hthd [2,2,6,6-tetramethyl-3,5-heptanedione (enol)], on two surfaces. The first is bare TiN(100), and the second is amorphous SiO₂ with 4.1 OH per nm²", "Selective deposition: Mo(CO)₆ [hexacarbonylmolybdenum], after each inhibitor, on two surfaces. The first is bare TiN(100), and the second is amorphous SiO₂ with 4.1 OH per nm²"], "method": "Plane-wave PAW DFT, on periodic slabs. Learned potentials quenched any glass and proposed the poses and paths, and r²SCAN+rVV10 refined the lowest, so it gives the structures, bond lengths and charges. The other functionals' energies are single points on those structures, with hybrids only where the slab has a gap. A lower pose or path may exist, and only a few sorts of first reaction were searched. On a layer those were up to three sorts at what is left of the surface, and one attack on the inhibitor.", "known_errors": "Such calculations failed our test of whether they predict a measured selectivity. A kinetic rule, which we fixed beforehand, turned their energies into a call of growth on one surface, on the other, or with no selectivity. It was right for 22 of 50 published cases (44%), where always saying “no selectivity” is right for 25. Of the 25 selective cases it got 6 and had 3 backwards, and it called 9 of the other 25 selective. Where all the functionals agreed it was right for 19 of 38. On 24 further cases it got 11, as does that same guess. This tests the slabs, the energies and that rule together, and says nothing of any one energy's accuracy. The simpler comparisons of rates that are given here weren't tested themselves, and neither they nor the methods' agreement should be read as a forecast of whether or where a film grows. Each surface is one small, ideal patch, which is taken to stay as it is. A rate is that of the most reactive site that was found, however scarce, so a face with few such sites can seem as reactive as one with many. Steps, grain boundaries, dirt, later reactions, the precursor's decomposition in the gas and the growth of nuclei are left out, so a ratio of first steps' rates isn't a film's selectivity. This method's transition states missed our check against measurements: r²SCAN+rVV10 put 18 of 19, mostly of small molecules on silicon and metals, lower against the gas than experiments do, and was off by 0.38 eV on average (76% of their mean size, or 3.7 decades in a rate at 250 °C), and rev-vdW-DF2 by 0.30 eV (59%). A second check judged r²SCAN+rVV10's mean errors by pass marks that we fixed beforehand. Its measurements are mostly of small molecules, and its desorptions mostly of weakly bound ones, near 200 K. The 55 free-energy barriers to desorption from metals were 22% off, mostly too high, which passes, but is no better than guessing one value for all (rev-vdW-DF2 was 30% off, mostly too low, and misses). Without Au and Ag r²SCAN+rVV10's error is 32%, which would miss. The 31 on bare oxides and graphite were 18% off, which passes (rev-vdW-DF2 was 29% off, and misses). The 20 prefactors of desorption were 1.5 decades off, mostly too high, which only just passes, but is no better than guessing one value for all. The 16 free-energy barriers to a first reaction on metals were 26% off, mostly too low, which misses (rev-vdW-DF2 was 26% off, mostly too low, and misses). The 14 free-energy barriers to a layer's decomposition on metals were 51% off, mostly too high, which misses, and is no better than guessing one value for all (rev-vdW-DF2 was 50% off, and misses). The worst was four times too high, in a perfect layer that left its fragments no free site, and 3 more layers gave no value. The 10 chances that a precursor reacts at a collision were 4.2 decades off, too high in 8, which misses, and is no better than guessing one value for all (rev-vdW-DF2 was 4.0 decades off, too high in 8, and misses). About half of those references are our estimates from the dose that saturates a face, whereas the calculation is for its best site. The 12 chances that H₂ or CH₄ reacts at a collision with a metal were 1.6 decades off, too high in 12, which passes (rev-vdW-DF2 was 1.0 decades off, too high in 10, and passes). The 43 full layers' densities were 27% off, which misses. On metals the outcome was right for 42 of 43 molecules that react on heating, and 18 of 27 that leave whole, which misses. Another 5 of its slowest cases hadn't ended. No rate was checked for a precursor of Mo, Ru or Hf, on a native oxide, or for any precursor on a layer. The SiO₂ slab isn't in its lowest form. The values here count from the slab as it was prepared, unless they say otherwise.", "definitions": "Energies are electronic ones, in eV, with no zero-point term. A binding energy, a top and a reaction energy count from the surface and the molecule apart, and are negative where they lie lower. A reaction's top is its highest saddle, or what stands in for one, and its products may lie higher still. Its barrier is that top above the whole molecule's bound state, as it's given. No barrier was searched between that state and the gas or a path's start, so the desorption barrier is taken as the binding's size. A reaction's values are those of the site where its path was followed, and its product may lie lower at another. A table of the fastest reaction's rates takes each method's own fastest at each temperature. But on a layer each reaction's way in from the gas was followed too, and gives the top where it's the harder step. A layer's loss counts from the intact layer, with any co-reactant apart. It's that of one of the better-held molecules, so a weaker one may go sooner, and the last ones later. A method that has no value for it is given r²SCAN+rVV10's in the fates. Those and the uptakes are a freshly dosed layer's, before any co-reactant. A star marks what is bound to the surface, and ·H a molecule or ligand that has taken up a hydrogen.", "rates": {"about": "Rates are by transition-state theory, from each named method's energies on r²SCAN+rVV10's structures, with a value for each temperature. The spread is the range of the methods' logarithms. rev-vdW-DF2 and optB88-vdW are close kin, so their agreement shows little. Gases are ideal, with their translation, rigid rotation, symmetry number and spin. Calculated vibrations are r²SCAN+rVV10's harmonic ones, of the whole molecule and of the surface's light atoms that it engages. A small imaginary one counts as real, and any under 50 cm⁻¹ is raised to that. Estimated vibrations come from a rule of ours, which turns a gas's rigid motions into soft vibrations and is fitted to calculated ones, so their prefactors are only typical ones. On 919 calculated states, most of them outside that fit, it misses the free energy's thermal part by 12% on average (about 13-fold in a rate at 280 °C), and by far more with bulky ligands, so it's shifted to match a like calculated state where there is one. For a bulky precursor that is bonded or reacting on an insulator's layer, that shift instead comes from fits of ours to how tightly its structure is held, made on about 4,000 calculated states. With each face left out in turn, they miss those states' thermal part by 5% on average (about threefold in a rate at 250 °C). They're less sure in the most crowded states, and at a top that is no saddle. On a conductor's layer the same fits are used, and are less sure, since they were made on insulators. They're corrected there by half of their mean miss on the clean face, for that precursor or else for others. Every site is taken to cover 0.2 nm², to match the calculated one, to ignore its neighbours and to trap each molecule that strikes it while it's empty. Desorption follows from that by detailed balance. “At once” marks a constant over kT/h, about 10¹³ s⁻¹, where this theory fails and no spread is given. A reaction's rate is how fast an unreacted site is converted for good, if that were its only reaction. A product can fall back until its by-product leaves, or until a further step uses it up, which is assumed to take a second. Only the time that a site spends unreacted is counted, so a rate can exceed that step's. A layer's group that leaves as a molecule counts as lost only once it's in the gas. An H atom that splits off an arriving molecule on a metal is assumed not to return. The rate includes the wait for a molecule, so it can't exceed the collisions, and methods that all reach that limit may still differ on the barrier. Tunnelling, other conformers and a weakly bound molecule's free gliding are left out, so the spread isn't the whole error. These are single steps on an ideal face, and not rates of growth.", "celsius": [150, 250, 350], "pressures_Pa": {"precursor": 10, "inhibitor": 100, "co-reactant": 100}}, "surfaces": {"TiN(100)": {"is": "bare TiN(100)", "work_function_eV": {"r²SCAN+rVV10": 2.79}}, "SiO₂": {"is": "amorphous SiO₂ with 4.1 OH per nm²", "note": "This is one patch of 1.5 nm² of one glass, whose sites differ from each other and from other patches'. It has strained small rings, and hollows about 5 Å deep.", "slab's_band_edges_from_the_vacuum_eV": {"r²SCAN+rVV10": {"highest_filled": -8.15, "lowest_empty": -1.93}, "HSE06-D3(BJ)": {"highest_filled": -9.09, "lowest_empty": -1.75}}}}, "precursor_on_the_clean_surfaces": {"TiN(100)": {"whole_molecule": {"held_by": "2 bonds between its C and the face's Ti and 4 bonds between its O and the face's Ti", "shortest_distances_Å": {"its C to the face's Ti": 2.12, "its O to the face's Ti": 2.11}, "its_most_stretched_bond": "Mo–C, by 9%", "bader_charge_of_the_bound_molecule_e": -1.31, "binding_energy_eV": {"r²SCAN+rVV10": -1.66, "rev-vdW-DF2": -1.1, "optB88-vdW": -1.33, "spread": "0.56 eV (34%)"}, "vibrations": "calculated", "desorption": {"log10_prefactor_per_second_at_250_C": 19.5, "log10_rate_constant_per_second": {"r²SCAN+rVV10": [0.3, 4.0, 6.5], "rev-vdW-DF2": [7.0, 9.4, 11.0], "optB88-vdW": [4.2, 7.2, 9.1], "spread": [6.7, 5.4, 4.5]}}}, "fastest_reaction_by_r²SCAN+rVV10_at_250_C": {"equation": "Mo(CO)₆ → Mo(CO)₅* + CO* (one of its paths)", "doubts": ["Some of these results are doubtful; see the notes after them."], "sort": "scission of its Mo–CO bond", "lengths_at_its_top_Å": {"Mo–C, parting": 2.5}, "bader_charge_of_the_gas's_atoms_at_its_end_e": -1.59, "reaction_energy_eV": {"r²SCAN+rVV10": -2.49, "rev-vdW-DF2": -1.81, "optB88-vdW": -2.11, "spread": "0.68 eV (27%)"}, "vibrations": "calculated", "log10_prefactor_per_second_at_250_C": 13.7, "notes_on_the_results": {"doubts": ["Its saddle is DFT's version of a proposed path's top, and wasn't joined to the reactants and the product, so a higher one may lie on the way.", "Its reaction energy is that of a lower form of the product, to which no way was calculated."]}}, "other_reactions": [{"equation": "Mo(CO)₆ → MoC₆O₆*, with new covalent bonds", "no_result": "DFT followed it, but its top, its product or its rate was unsound, so its values are left out. As calculated it wasn't clearly faster than those that are given, though it might be."}, {"equation": "Mo(CO)₆ → Mo(CO)₅* + CO* (one of its paths)", "doubts": ["Some of these results are doubtful; see the notes after them."], "r²SCAN+rVV10": {"reaction_energy_eV": -2.49}, "notes_on_the_results": {"doubts": ["Its saddle is very loose, or another motion's.", "Its reaction energy is that of a lower form of the product, to which no way was calculated."]}}]}, "SiO₂": {"cell": "1.45 nm², 101 atoms before the gas, 1×1 k-points and 540 eV", "whole_molecule": {"held_by": "2 hydrogen bonds between its O and the face's H", "shortest_distances_Å": {"its O to the face's H": 1.9}, "bader_charge_of_the_bound_molecule_e": 0.0, "binding_energy_eV": {"r²SCAN+rVV10": -0.76, "rev-vdW-DF2": -0.64, "optB88-vdW": -0.95, "HSE06-D3(BJ)": -0.89, "ωB97M-V": -0.78, "spread": "0.31 eV (41%)"}, "vibrations": "calculated", "desorption": {"log10_prefactor_per_second_at_250_C": 17.6, "log10_rate_constant_per_second": {"r²SCAN+rVV10": [9.9, 11.4, 12.3], "rev-vdW-DF2": [11.3, 12.5, "at once"], "optB88-vdW": [7.5, 9.5, 10.8], "HSE06-D3(BJ)": [8.3, 10.1, 11.3], "ωB97M-V": [9.6, 12.2]}}}, "fastest_reaction_by_r²SCAN+rVV10_at_250_C": {"equation": "Mo(CO)₆ → Mo(CO)₅* + CO", "sort": "loss of its CO to the gas", "lengths_at_its_top_Å": {"Mo–C, parting": 3.02, "Mo–O, forming": 2.88}, "reaction_energy_with_the_by_product_in_the_gas_eV": {"r²SCAN+rVV10": 0.25, "rev-vdW-DF2": 0.41, "optB88-vdW": 0.06, "HSE06-D3(BJ)": 0.16, "ωB97M-V": 0.05, "spread": "0.36 eV (144%)"}, "desorption_barrier_of_the_by_product_eV": {"r²SCAN+rVV10": 0.11, "rev-vdW-DF2": 0.09, "optB88-vdW": 0.14, "HSE06-D3(BJ)": 0.12, "ωB97M-V": 0.11, "spread": "0.05 eV (45%)"}, "vibrations": "calculated", "log10_prefactor_per_second_at_250_C": 13.3}}}, "inhibitor_on_the_clean_surfaces": {"TiN(100)": {"cell": "1.78 nm², 160 atoms before the gas, 3×3 k-points and 540 eV", "whole_molecule": {"held_by": "2 bonds between its O and the face's Ti and 1 bond between its C and the face's Ti", "shortest_distances_Å": {"its O to the face's Ti": 2.01, "its C to the face's Ti": 2.3}, "its_most_stretched_bond": "C–O, by 14%", "bader_charge_of_the_bound_molecule_e": -1.24, "binding_energy_eV": {"r²SCAN+rVV10": -2.37, "rev-vdW-DF2": -1.81, "optB88-vdW": -2.16, "spread": "0.56 eV (24%)"}, "vibrations": "calculated", "desorption": {"log10_prefactor_per_second_at_250_C": 19.7, "log10_rate_constant_per_second": {"r²SCAN+rVV10": [-8.2, -2.8, 0.8], "rev-vdW-DF2": [-1.5, 2.6, 5.3], "optB88-vdW": [-5.7, -0.8, 2.5], "spread": [6.7, 5.4, 4.5]}}}, "fastest_reaction_by_r²SCAN+rVV10_at_250_C": {"equation": "Hthd → thd* + H*, by O–H scission, with the H going to the face's N", "doubts": ["Some of these results are doubtful; see the notes after them."], "sort": "scission of its O–H bond at the face's N", "lengths_at_its_top_Å": {"O–H, parting": 1.15, "H–N, forming": 1.41}, "bader_charge_of_the_gas's_atoms_at_its_end_e": -0.51, "reaction_energy_eV": {"r²SCAN+rVV10": -2.04, "rev-vdW-DF2": -1.64, "optB88-vdW": -1.94, "spread": "0.40 eV (20%)"}, "vibrations": "calculated", "log10_prefactor_per_second_at_250_C": 14.4, "notes_on_the_results": {"doubts": ["By r²SCAN+rVV10 at 250 °C its H could return within a second, so its rate holds only if that H is carried off."]}}, "other_reactions": [{"equation": "Hthd → C₁₁H₁₉O₂* + H*, by C–H scission, with the H going to the face's N", "r²SCAN+rVV10": {"reaction_energy_eV": -0.36}, "notes_on_the_results": {"doubts": ["At 250 °C its product mostly falls back."]}}]}, "SiO₂": {"cell": "1.45 nm², 101 atoms before the gas, 1×1 k-points and 540 eV", "whole_molecule": {"held_by": "1 hydrogen bond between its O and the face's H", "shortest_distances_Å": {"its O to the face's H": 1.71}, "bader_charge_of_the_bound_molecule_e": 0.04, "binding_energy_eV": {"r²SCAN+rVV10": -1.26, "rev-vdW-DF2": -1.15, "optB88-vdW": -1.53, "HSE06-D3(BJ)": -1.34, "ωB97M-V": -1.33, "spread": "0.38 eV (30%)"}, "vibrations": "calculated", "desorption": {"log10_prefactor_per_second_at_250_C": 18.5, "log10_rate_constant_per_second": {"r²SCAN+rVV10": [4.9, 7.5, 9.3], "rev-vdW-DF2": [6.2, 8.6, 10.2], "optB88-vdW": [1.7, 5.0, 7.1], "HSE06-D3(BJ)": [3.9, 6.7, 8.6], "ωB97M-V": [4.2, 6.9, 8.8], "spread": [4.5, 3.6, 3.1]}}}, "fastest_reaction_by_r²SCAN+rVV10_at_250_C": {"equation": "OH* + Hthd → thd* + H₂O", "sort": "condensation of its O–H with the face's O–H group", "lengths_at_its_top_Å": {"O–H, parting": 1.55, "Si–O, parting": 2.01, "H–O, forming": 1.0, "Si–O, forming": 1.68}, "reaction_energy_with_the_by_product_in_the_gas_eV": {"r²SCAN+rVV10": -0.17, "rev-vdW-DF2": -0.11, "optB88-vdW": -0.48, "HSE06-D3(BJ)": -0.32, "ωB97M-V": -0.36, "spread": "0.37 eV (218%)"}, "the_same_with_the_product_settled_to_a_lower_form_which_the_rates_do_not_use_eV": {"r²SCAN+rVV10": -0.32, "rev-vdW-DF2": -0.19, "optB88-vdW": -0.5, "HSE06-D3(BJ)": -0.35, "ωB97M-V": -0.47, "spread": "0.31 eV (97%)"}, "desorption_barrier_of_the_by_product_eV": {"r²SCAN+rVV10": 0.44, "rev-vdW-DF2": 0.34, "optB88-vdW": 0.41, "HSE06-D3(BJ)": 0.35, "ωB97M-V": 0.4, "spread": "0.10 eV (23%)"}, "vibrations": "calculated", "log10_prefactor_per_second_at_250_C": 12.0}, "other_reactions": [{"equation": "Hthd → thd* + H*, by O–H scission, opening one of the face's Si–O bonds", "doubts": ["Some of these results are doubtful; see the notes after them."], "r²SCAN+rVV10": {"reaction_energy_eV": -0.61}, "notes_on_the_results": {"doubts": ["At 250 °C its product mostly falls back.", "Its reaction energy is that of a lower form of the product, to which no way was calculated."]}}]}}, "inhibitor_layers": {"TiN(100)": {"form": "a layer of C₁₁H₁₉O₂ from Hthd, held by O–Ti bonds (Hthd → C₁₁H₁₉O₂* + ½ H₂)", "molecules_in_the_cell": 3, "molecules_per_nm2": 1.7, "height_Å": 5.9, "bonds_to_the_face": {"O–Ti": {"for_each_molecule": 2.0, "mean_Å": 1.97}}, "share_of_the_face_hidden_from_above": 0.86, "widest_opening_from_above_Å": 2.7, "widest_opening_with_one_missing_Å": 4.3, "energy_of_adding_the_first_eV": {"r²SCAN+rVV10": -2.57, "rev-vdW-DF2": -2.17, "optB88-vdW": -2.51, "spread": "0.40 eV (16%)"}, "loss_by_H₂": {"equation": "C₁₁H₁₉O₂* + H₂ → Hthd + H*", "doubts": ["Its top is the highest structure on the lowest way through all that DFT's search calculated, and may be no true saddle.", "Some of these results are doubtful; see the notes after them."], "note": "In r²SCAN+rVV10 its top is crossed far faster than this, and the rate is set by the escape of what leaves.", "reaction_energy_with_the_by_product_adsorbed_eV": {"r²SCAN+rVV10": 1.21, "rev-vdW-DF2": 1.29, "optB88-vdW": 1.33, "spread": "0.12 eV (10%)"}, "reaction_energy_with_the_by_product_in_the_gas_eV": {"r²SCAN+rVV10": 2.76, "rev-vdW-DF2": 2.46, "optB88-vdW": 2.97, "spread": "0.51 eV (18%)"}, "vibrations": "calculated and estimated", "log10_rate_per_molecule_per_second": {"r²SCAN+rVV10": [-23.2, -16.9, -12.6], "rev-vdW-DF2": [-19.7, -14.0, -10.2], "optB88-vdW": [-25.8, -18.9, -14.4], "spread": [6.1, 4.9, 4.2]}, "notes_on_the_results": {"doubts": ["An approximate top stands in for its transition state, so its rate is rough.", "Its top has no imaginary vibration among the atoms that were moved, so it's very flat, or needs more of the face to move."]}}}, "SiO₂": {"form": "a layer of C₁₁H₁₉O₂ from Hthd, held by O–Si bonds, in place of some of the face's OH (Hthd + OH* → C₁₁H₁₉O₂* + H₂O)", "doubts": ["Some of these results are doubtful; see the notes after them."], "molecules_in_the_cell": 2, "molecules_per_nm2": 1.4, "height_Å": 4.9, "bonds_to_the_face": {"O–Si": {"for_each_molecule": 1.5, "mean_Å": 1.77}}, "hydrogen_bonds": {"the face's O–H to its O": {"for_each_molecule": 0.5, "mean_Å": 1.92}}, "share_of_the_face_hidden_from_above": 0.73, "widest_opening_from_above_Å": 3.4, "widest_opening_with_one_missing_Å": 6.9, "face's_protons_left_in_the_cell": {"O–H": 4}, "energy_of_adding_the_first_eV": {"r²SCAN+rVV10": -0.32, "rev-vdW-DF2": -0.19, "optB88-vdW": -0.5, "HSE06-D3(BJ)": -0.35, "ωB97M-V": -0.46, "spread": "0.31 eV (97%)"}, "loss_by_heat": {"equation": "C₁₁H₁₉O₂* + H* → Hthd", "doubts": ["Some of these results are doubtful; see the notes after them."], "note": "In r²SCAN+rVV10 its top is crossed far faster than this, and the rate is set by the escape of what leaves.", "reaction_energy_with_the_by_product_adsorbed_eV": {"r²SCAN+rVV10": 2.35, "rev-vdW-DF2": 2.04, "optB88-vdW": 2.09, "HSE06-D3(BJ)": 2.39, "ωB97M-V": 2.34, "spread": "0.35 eV (15%)"}, "reaction_energy_with_the_by_product_in_the_gas_eV": {"r²SCAN+rVV10": 3.46, "rev-vdW-DF2": 3.07, "optB88-vdW": 3.61, "HSE06-D3(BJ)": 3.58, "ωB97M-V": 3.58, "spread": "0.54 eV (16%)"}, "vibrations": "calculated", "log10_rate_per_molecule_per_second": {"r²SCAN+rVV10": [-21.0, -13.5, -8.4], "rev-vdW-DF2": [-16.4, -9.7, -5.3], "optB88-vdW": [-22.9, -14.9, -9.6], "HSE06-D3(BJ)": [-22.5, -14.6, -9.4], "ωB97M-V": [-22.5, -14.6, -9.4], "spread": [6.5, 5.2, 4.3]}, "notes_on_the_results": {"doubts": ["The layer is crowded, in that its weakest molecule gains up to 0.5 eV less than a lone one in r²SCAN+rVV10. Any one molecule's loss can relieve that, so a fast loss may only thin the layer."]}}, "loss_by_H₂": {"equation": "C₁₁H₁₉O₂* + H₂ → Hthd + H*", "doubts": ["Some of these results are doubtful; see the notes after them."], "reaction_energy_with_the_by_product_in_the_gas_eV": {"r²SCAN+rVV10": 1.49, "rev-vdW-DF2": 1.33, "optB88-vdW": 1.79, "HSE06-D3(BJ)": 1.47, "ωB97M-V": 1.62, "spread": "0.46 eV (31%)"}, "vibrations": "calculated", "log10_rate_per_molecule_per_second": {"r²SCAN+rVV10": [-19.8, -15.4, -12.4], "rev-vdW-DF2": [-19.1, -14.8, -11.9], "optB88-vdW": [-19.7, -15.3, -12.3], "HSE06-D3(BJ)": [-19.6, -15.2, -12.2], "ωB97M-V": [-21.9, -17.0, -13.8], "spread": [2.8, 2.2, 1.9]}, "notes_on_the_results": {"doubts": ["The layer is crowded, in that its weakest molecule gains up to 0.5 eV less than a lone one in r²SCAN+rVV10. Any one molecule's loss can relieve that, so a fast loss may only thin the layer."]}}, "notes_on_the_results": {"doubts": ["At 200 °C, with the inhibitor at 100 Pa and what it gives off at 0.1 Pa, this layer's free energy is up to 0.2 eV a cell above that of a layer of 1 molecule, by r²SCAN+rVV10 and a lone molecule's thermal terms. So it would fill only with more of the inhibitor, or less of that gas."]}}}, "precursor_on_a_full_layer": {"TiN(100)": {"cell": "1.78 nm², with 256 atoms in the slab and its layer, 2×2 k-points and a cutoff of 540 eV", "not_searched": ["The clean face's reaction Mo(CO)₆ → MoC₆O₆*, with new covalent bonds wasn't searched here."], "whole_molecule": {"held_by": "no bond or hydrogen bond, going by distances", "shortest_distances_Å": {"its O to an inhibitor's H": 2.55}, "height_of_its_Mo_above_the_undisturbed_layer's_highest_heavy_atom_Å": 2.0, "bader_charge_of_the_bound_molecule_e": -0.14, "binding_energy_eV": {"r²SCAN+rVV10": -0.5, "rev-vdW-DF2": -0.4, "optB88-vdW": -0.65, "spread": "0.25 eV (50%)"}, "vibrations": "estimated", "desorption": {"log10_prefactor_per_second_at_250_C": 16.4, "log10_rate_constant_per_second": {"r²SCAN+rVV10": [12.7, "at once"], "rev-vdW-DF2": ["at once", "at once", "at once"], "optB88-vdW": [10.0, 11.3]}}}, "fastest_reaction_by_r²SCAN+rVV10_at_250_C": {"equation": "Mo(CO)₆ → Mo(CO)₅* + CO*", "doubts": ["Some of these results are doubtful; see the notes after them."], "sort": "scission of its Mo–CO bond", "lengths_at_its_top_Å": {"Mo–C, parting": 2.5}, "reaction_energy_eV": {"r²SCAN+rVV10": -0.32, "rev-vdW-DF2": 0.27, "optB88-vdW": -0.17, "spread": "0.59 eV (184%)"}, "vibrations": "estimated", "log10_prefactor_per_second_at_250_C": 9.4, "notes_on_the_results": {"doubts": ["By r²SCAN+rVV10 at 250 °C its product mostly falls back, so its rate rests on the assumed further step, and would be higher if that is quicker.", "Its saddle wasn't followed down to the reactants and the products."]}}}, "SiO₂": {"note": "These take the layer as given, though r²SCAN+rVV10 doesn't show it to stay at 150 °C.", "cell": "1.45 nm², with 161 atoms in the slab and its layer, 1×1 k-points and a cutoff of 540 eV", "whole_molecule": {"held_by": "no bond or hydrogen bond, going by distances", "shortest_distances_Å": {"its O to the face's Si": 3.32}, "height_of_its_Mo_above_the_undisturbed_layer's_highest_heavy_atom_Å": -0.3, "bader_charge_of_the_bound_molecule_e": -0.04, "binding_energy_eV": {"r²SCAN+rVV10": -0.54, "rev-vdW-DF2": -0.44, "optB88-vdW": -0.76, "HSE06-D3(BJ)": -0.59, "ωB97M-V": -0.65, "spread": "0.32 eV (59%)"}, "vibrations": "estimated", "desorption": {"log10_prefactor_per_second_at_250_C": 16.4, "log10_rate_constant_per_second": {"r²SCAN+rVV10": [11.3, 12.3, 12.9], "rev-vdW-DF2": [12.5, "at once", "at once"], "optB88-vdW": [8.7, 10.2, 11.2], "HSE06-D3(BJ)": [10.7, 11.8, 12.5], "ωB97M-V": [10.0, 11.3]}}}, "other_reactions": [{"equation": "[C₁₁H₁₉O₂]* + Mo(CO)₆ → [C₁₁H₁₉O₂]Mo(CO)₅* + CO, where the inhibitor's group is in square brackets", "doubts": ["Some of these results are doubtful; see the notes after them."], "r²SCAN+rVV10": {"reaction_energy_with_the_by_product_in_the_gas_eV": 1.04}, "notes_on_the_results": {"doubts": ["Its saddle wasn't followed down to the reactants and the products.", "The search met a form of the layer that lies 0.32 eV below the one that it was given, and its energies count from that."]}}], "notes_on_the_results": {"doubts": ["The search met a form of the layer that lies 0.32 eV below the one that it was given, and its energies count from that."]}}}, "precursor_on_a_layer_with_one_molecule_missing": {"TiN(100)": "Its search failed, or found no lasting reaction though the full layer's did, so no value is given.", "SiO₂": {"note": "These take the layer as given, though r²SCAN+rVV10 doesn't show it to stay at 150 °C.", "cell": "1.45 nm², with 131 atoms in the slab and its layer, 1×1 k-points and a cutoff of 540 eV", "whole_molecule": {"held_by": "hydrogen bonding of its O to the face's H", "shortest_distances_Å": {"its O to the face's H": 1.95}, "height_of_its_Mo_above_the_undisturbed_layer's_highest_heavy_atom_Å": -1.5, "bader_charge_of_the_bound_molecule_e": -0.02, "binding_energy_eV": {"r²SCAN+rVV10": -0.84, "rev-vdW-DF2": -0.7, "optB88-vdW": -1.05, "HSE06-D3(BJ)": -0.92, "ωB97M-V": -0.89, "spread": "0.35 eV (42%)"}, "vibrations": "estimated", "desorption": {"log10_prefactor_per_second_at_250_C": 16.4, "log10_rate_constant_per_second": {"r²SCAN+rVV10": [7.7, 9.4, 10.5], "rev-vdW-DF2": [9.4, 10.8], "optB88-vdW": [5.2, 7.4, 8.8], "HSE06-D3(BJ)": [6.8, 8.7, 9.9], "ωB97M-V": [7.2, 9.0, 10.1]}}}}}, "comparison": {"about": "These are calculated steps on ideal slabs, and no forecast of whether or where a film grows, even where the methods agree. A rule that we built on such steps called 22 of 50 published cases of selective deposition rightly (44%), where always saying “no selectivity” gets 25. What follows comes from the same states as the rates above. The precursor's uptake is how often an empty site gains it for at least a second. Where the bound molecule stays that long, every collision is assumed to count, less any that a calculated saddle before that state turns back. Otherwise it's the collisions times the chance of its likeliest reaction that leaves its central atom there. It has a range where a product can fall back or carry that atom off, or where the whole molecule, if it ignored its neighbours, would fill most sites but leaves within a second, as the further step that uses that state up takes a second or no time. Where r²SCAN+rVV10 has a by-product leave within that second, its calculated exit is the further step, and gives no range. By our own criterion the inhibitor stays where a lone molecule takes the layer's form within 100 s at 100 Pa, and then can't return to the gas within a second. A form that loses an H to a metal, or an acidic one to a bare metallic nitride's N or a metal's adsorbed O (whose hop to the metal is assumed), stays instead unless it's over 0.2 eV uphill in free energy, with that H adsorbed or gone as H₂ at 0.1 Pa, and always where we lack the H's energy. The layer is then taken to be complete, unless heat removes one of its molecules, or takes one over the top of a scission on a metal (other than a β hydrogen's), within a second, which may only thin it, and the precursor then has no rate. Nor has it where a form that wouldn't last crosses such a top, or loses one of two fragments other than H, sooner than it returns to the gas. Otherwise, where no form stays the surface is taken to be clean, though a few molecules may still break there, and where only another form does, whose layer wasn't calculated, the precursor has no rate. A layer is full by our own cut-off on what a further molecule gains, and a missing molecule's site is as it was before the inhibitor came. Further bonds, cross-links and reactions of a molecule's leftover ligands are left out, and only a few sorts of loss were searched. A form that has given off a by-product is assumed not to return, though on a hydroxylated oxide it might, by taking a neighbouring OH's proton.", "the_inhibitor's_fate": {"TiN(100)": {"note": "These leave out its decomposition, which has no calculated rate.", "r²SCAN+rVV10": ["stays unless it decomposes", "stays unless it decomposes", "stays unless it decomposes"], "rev-vdW-DF2": ["stays unless it decomposes", "stays unless it decomposes", "stays unless it decomposes"], "optB88-vdW": ["stays unless it decomposes", "stays unless it decomposes", "stays unless it decomposes"]}, "SiO₂": {"r²SCAN+rVV10": ["reacts too slowly to stay", "stays but may not fill its layer", "stays but may not fill its layer"], "rev-vdW-DF2": ["reacts too slowly to stay", "reacts too slowly to stay", "reacts too slowly to stay"], "optB88-vdW": ["reacts too slowly to stay", "stays", "stays"], "HSE06-D3(BJ)": ["reacts too slowly to stay", "stays", "stays but may not fill its layer"], "ωB97M-V": ["reacts too slowly to stay", "stays", "stays"]}}, "log10_of_the_precursor's_uptake_on_TiN(100)_over_that_on_SiO₂": {"without the inhibitor": {"r²SCAN+rVV10": [9.9, 8.8, 7.8], "rev-vdW-DF2": [11.5, "7.5 to 9.5", "3.9 to 7.8"], "optB88-vdW": [7.1, 6.4, "3.2 to 6.1"], "spread": [4.4, 3.1, 4.6]}}, "at_250_C": {"the inhibitor": "By r²SCAN+rVV10, on TiN(100) the inhibitor stays unless it decomposes, and on SiO₂ it stays but may not fill its layer. On TiN(100) no rate is given for the layer's loss by heat. On SiO₂ the full layer's free energy is up to 0.3 eV a cell above that of 1 of its 2 molecules, with its by-product at 0.1 Pa, so it may not fill. By rev-vdW-DF2, on SiO₂ it reacts too slowly to stay.", "without the inhibitor": "By r²SCAN+rVV10, on TiN(100) the precursor is taken up by reacting (Mo(CO)₆ → Mo(CO)₅* + CO* (one of its paths)), at about 10^4 s⁻¹. On TiN(100) part of that reaction's way has no calculated top, so the rate may be too high. On SiO₂ the precursor is taken up by reacting (Mo(CO)₆ → Mo(CO)₅* + CO), at about 10^-5 s⁻¹. Its calculated uptake is at least tenfold faster on TiN(100) by all 3 methods."}}}